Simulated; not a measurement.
{"title": "H• breaking the Ge–Ge back bond of (*Ge)(*GeH)₂GeH, on Ge(110), with one H on each top Ge atom", "sort": "a radical's attack on a back bond", "process": "chemical etching, by neutral molecules or atoms in a vacuum, with no ions, light or solvent", "equation": "(*Ge)(*GeH)₂GeH + H(g) → (*GeH)₂GeH₂ + *Ge•", "notation": "A star marks an atom that is bound to the rest of the solid, a dot a dangling bond, and (g) one molecule or atom in the gas.", "surface": "Ge(110), with one H on each top Ge atom.", "molecules": ["H, hydrogen atom"], "series": [{"series": "A radical breaks one of a surface atom's bonds (the etchant: H; the surface: Ge(110), with one H on each top Ge atom; the site: 1; the atom's end groups: H; the atom's bonds to the solid: 3; the atom that the radical attacks: the reacting one; the kind of bond: one to the solid)", "what_changes": "the bond", "here": "to *Ge (a back bond)"}, {"series": "A radical breaks one of a surface atom's bonds (the etchant: H; the atom's end groups: H; the atom's bonds to the solid: 3; the atom that the radical attacks: the reacting one; the kind of bond: one to the solid)", "what_changes": "the surface and its site, and where an atom has unlike bonds the one that breaks", "here": "Ge(110), with one H on each top Ge atom; site 1; (*Ge)(*GeH)₂GeH; bond to *Ge (a back bond)"}, {"series": "A radical breaks one of a surface atom's bonds (the etchant: H; the surface: Ge(110), with one H on each top Ge atom; the site: 1; the atom's end groups at first: H; the atom that the radical attacks: the reacting one; the kind of bond: one to the solid; the earlier steps' gas: H₂)", "what_changes": "the number of earlier steps on that atom, and where an atom has unlike bonds the one that breaks", "here": "0, (*Ge)(*GeH)₂GeH, bond to *Ge (a back bond)"}], "method": {"slab": "The slab was cut from the bulk crystal, with 5 atomic layers and an H-capped back. The lowest layer and its H are held. For this record DFT relaxed all but the 24 held atoms of the slab's 84 (Ge₆₀H₂₄), in a periodic cell of 12.00 by 11.31 Å at 90° (1.36 nm²) that is 25 Å high. The cell's sides and the held atoms' places were set beforehand, with our DFT code, another plane-wave PAW code.", "dft": "Plane-wave PAW DFT in VASP 6.6.1, with a cutoff of 500 eV, a 2×2 mesh of k-points shifted from Γ by 0.5 and 0.5 of a step, Gaussian smearing of 0.01 eV and a dipole correction. Each gas is one molecule in a box, at the same cutoff. The PAW datasets are VASP's Ge_GW, Ge_d and H_GW, whose projectors are applied in real space on slabs. Of an element's two, the one with the d shell as valence is for its atoms in the bonds that the search named, those that leave, those bound to N, O or F before the step, and a gas's. Structures were converged on r²SCAN+rVV10's own forces, to 0.045 eV/Å unless a doubt says otherwise, by our optimiser, in which a learned potential only chooses the next point. Each energy is then a single point from a fresh start, with its total moment held at a whole number. Where a closed shell on a slab had orbitals that polarise easily, or a narrow gap, a start with opposed moments was tried too, and a triplet if that won, if the gap was narrow or, in r²SCAN+rVV10, if one atom had filled and empty levels close together. A molecule with a small gap was tried at other total moments. Other methods began from r²SCAN+rVV10's moments, and on a slab kept an open shell's total. The lowest state is given, and that search can miss a lower one. The values in HSE06-D3(BJ), rev-vdW-DF2 and RPBE are such single points on r²SCAN+rVV10's structures, and not those methods' own minima or saddles. RPBE has no dispersion term, so can put a state that dispersion binds, as it does a large adsorbed molecule, far too high. Short launches in RPBE start each run, seed its spins, and print the charges of r²SCAN+rVV10's orbitals, which they then hold still. Their energies and forces, of which VASP can warn, aren't used. HSE06's exact exchange is on VASP's coarser grid (PRECFOCK = Fast), which by an estimate puts about 1% of such cases off by 0.02 to 0.05 eV, or over 10% of a small value.", "search": "Paths were searched with the potential PET-MAD (PET-MAD-S 1.6, learned from r²SCAN without spin), with D3(BJ) added. From 1 choice of reacting atoms it relaxed 80 poses with the bonds half made, tried to climb from 2 of them to saddles, and drove the bonds from 10 other starts, and found 6 paths, repeats included. One of the lowest paths was then tried in DFT. A lower path, or another reaction altogether, may exist. Any barrier between the gas and the path's start wasn't searched for in DFT. Beside those counts, a second search from 23 new starts, with another learned potential, offered DFT one further path. Paths that begin after some other reaction were refused. That was so for 4 of the first search's tries, so another reaction may come first. The lowest product was also sought by a second search, from new starts.", "clusters": "A value “on a cluster” is the slab's in HSE06-D3(BJ), plus the named method's less HSE06-D3(BJ)'s on H17Ge7, which is cut from each structure around the reacting atoms, with H on its 13 cut bonds. A gas is its own cluster. Those runs are PySCF's, all-electron and scalar-relativistic (X2C), with density fitting and no counterpoise correction. The functionals are in x2c-TZVPPall with added diffuse functions, and the VV10 and rVV10 terms are evaluated on densities that were converged without them. Whatever the cluster leaves out, such as most of a molecule's binding by dispersion, stays the hybrid's. As a test of the cut, the change from r²SCAN+rVV10 to HSE06-D3(BJ) in the reaction energy differs by 0.01 eV between cluster and slab, or 1% of that value. In six steps of deposition, ωB97M-V's values on a cluster lay a mean 0.07 eV (6%) from its values on the whole slab in our DFT code, mostly binding more, and 0.19 eV (25%) for one adsorption.", "zero_point_terms": "They are harmonic, from the vibrations of 11 atoms at and around the reacting bonds, with all the others held. DFT's are from central differences of 0.03 Å, which soften the turning of an X–H, so that a free H₂'s or HF's reads up to about 200i cm⁻¹. "}, "known_errors": ["For five abstractions of H from silanes and germane by H or Br atoms in the gas, whose measured activation energies are 0.03 to 0.22 eV, r²SCAN+rVV10 and HSE06-D3(BJ) gave no barrier, and CCSD(T) on r²SCAN+rVV10's paths was 67% too low, so all missed our mark. The highest step of one atom's removal didn't predict the measured activation energies of eight whole etches of Si and SiO₂, and missed our mark. Three of those, all by halogens or their atoms, had a stage for which no path to a stable product was found, and the other five were off by 0.8 eV on average (about 80%). These checks, and any counts of repeated searches, are from calculations in our DFT code, another code. The quickest 26 of 28 steps that were searched afresh in both codes had the same sort of outcome, though in one a search found only a part of the path. Their r²SCAN+rVV10 barriers and other energies differed by a mean 0.018 eV (under 2%), and by at most 0.05 eV but for two reaction energies (0.13 and 0.28 eV), whose searches probably found different products. The other 2 weren't compared.", "In a random 44 steps with a whole barrier, a harder search from another seed moved that by a mean 0.04 eV (3%), and lowered no highest saddle by over 0.05 eV, but in two it found only a barrier 0.3 or 0.5 eV (5 or 48%) higher. Of eight with a partial or stray path, it lowered one by 1.05 eV (75% of those barriers' mean). Of 11 with no barrier, it gave a saddle in one. ", "Energies are electronic ones, extrapolated to no smearing, with no zero-point, thermal or entropy terms and no spin–orbit coupling. They hold for this slab and coverage, and the slab's size wasn't varied for this case."], "doubts": ["Semilocal DFT spreads an unpaired electron too widely, which usually lowers a radical's barriers, and can remove them."], "reacting_bonds": {"mechanism_searched": "The radical binds to the reacting Ge atom, and the bond parts. An attack on the bond's other atom is another step.", "site_and_mechanism": "directly", "bonds_to_form": ["Ge49–H85"], "bonds_to_break": ["Ge49–Ge45"]}, "outcome": "No barrier was found along this path. DFT followed it downhill to the reacted state. It starts 0.07 eV below the reactants apart, with the gas's nearest atom 2.5 Å from one of the surface's.", "values": [{"quantity": "barrier from the path's start to its end", "definition": "No saddle was found, in r²SCAN+rVV10. The other methods didn't test that.", "eV": {"r²SCAN+rVV10": 0.0}}, {"quantity": "reaction energy", "definition": "The energy of the path's end less that of the reactants apart. It's negative where the step releases energy. The product is the minimum in which this path ends, and may not be the lowest.", "eV": {"r²SCAN+rVV10": -1.01, "HSE06-D3(BJ)": -0.92, "rev-vdW-DF2": -1.17, "RPBE": -1.07, "ωB97M-V on a cluster": -1.02}, "agreement": "The slab's 3 methods with dispersion agree on the sign, and span 0.25 eV, or 25% of r²SCAN+rVV10's value. RPBE, without dispersion, has the same sign as r²SCAN+rVV10.", "zero_point_term_to_add_eV": {"r²SCAN+rVV10": 0.19}}], "notes": ["A separate search over sites and conformers found no product of this equation alone that lies more than 0.05 eV below this path's."], "states": {"about": "All of these are r²SCAN+rVV10's, unless a key names another method. An atom's number is its place in the cell, and a bonded neighbour is any atom within about 1.3 times the sum of the covalent radii, which at a saddle can be a mere contact. Energies count from the surface before the step, with any arriving gas far away. Stiff vibrations are the harmonic ones above 1300 cm⁻¹, of the atoms around the reacting bonds alone. An atom's moment is that within its Voronoi cell. A slab's gap and edges are those of the whole thin slab at its k-points, surface states and underside included, so they aren't the material's own. Those points omit Γ, so they can overstate even the slab's gap, and serve only to compare states. The dipole is the whole cell's, and is positive where its positive end is on top. Bader's charges are left out where their basins were doubtful, and on a slab with covalent bonds between like atoms, where their signs can mislead. Hirshfeld's are on another scale, and are usually several times smaller. ", "in_order": [{"state": "the surface before the step", "is": "a minimum", "lengths_Å": {"Ge49–Ge45": 2.43}, "stiff_vibrations_per_cm": [2040, 2063, 2066], "bonded_neighbours_Å": {"Ge45": "Ge49 2.43, Ge28 2.44, Ge37 2.45, Ge39 2.45", "Ge49": "H73 1.54, Ge55 2.43, Ge57 2.43, Ge45 2.43"}, "hirshfeld_charges_e": {"Ge45": 0.0, "Ge49": 0.06}, "gap_eV": {"r²SCAN+rVV10": 2.13, "HSE06-D3(BJ)": 2.47}, "band_edges_from_the_vacuum_eV": {"r²SCAN+rVV10": {"highest_filled": -4.97, "lowest_empty": -2.84}, "HSE06-D3(BJ)": {"highest_filled": -5.14, "lowest_empty": -2.67}}, "dipole_e_Å": 0.0}, {"state": "the arriving gas", "is": "an atom of H", "bonded_neighbours_Å": {"H85": "none"}, "hirshfeld_charges_e": {"H85": 0.0}, "moments_muB": {"molecule": 1.0, "H85": 1.0}}, {"state": "the path's start", "is": "no minimum, but the point from which DFT's free relaxation began, as the potential's search placed it", "energy_eV": -0.07, "lengths_Å": {"Ge49–H85": 3.23, "Ge49–Ge45": 2.44}}, {"state": "the path's end", "is": "a minimum", "energy_eV": -1.01, "lengths_Å": {"Ge49–H85": 1.54, "Ge49–Ge45": 3.63}, "stiff_vibrations_per_cm": [2051, 2056, 2061, 2091], "bonded_neighbours_Å": {"Ge45": "Ge28 2.43, Ge37 2.44, Ge39 2.44", "Ge49": "H73 1.53, H85 1.54, Ge57 2.44, Ge55 2.44", "H85": "Ge49 1.54"}, "hirshfeld_charges_e": {"Ge45": 0.02, "Ge49": 0.11, "H85": -0.06}, "moments_muB": {"cell": 1.0, "Ge45": 0.53}, "gap_eV": {"r²SCAN+rVV10": 0.85, "HSE06-D3(BJ)": 1.18}, "dipole_e_Å": -0.05}]}, "structures": {"about": "Positions in Å of the reacting groups and the atoms that hold them, with the vacuum along +z. The minima and saddles are r²SCAN+rVV10's. The slab is periodic in its plane, so two bonded atoms may be printed a cell apart.", "the path's start": "Ge28 5.99 1.41 11.24; Ge37 4.00 -1.42 13.24; Ge39 7.99 -1.41 13.24; Ge45 5.99 0.00 13.24; Ge49 5.99 1.42 15.23; Ge55 4.00 2.81 15.23; Ge57 7.99 2.81 15.22; H73 6.00 0.51 16.47; H85 5.73 2.14 18.36", "the path's end": "Ge28 6.00 1.41 11.22; Ge37 4.00 -1.41 13.24; Ge39 7.99 -1.41 13.24; Ge45 6.00 -0.01 13.19; Ge49 6.00 2.02 16.21; Ge55 3.93 2.95 15.32; Ge57 8.08 2.95 15.32; H73 6.00 0.49 16.11; H85 6.00 2.36 17.71"}, "run_times": ["search for the step's paths with the learned potential PET-MAD and D3(BJ) (85 atoms): 636 s on 16 vCPUs (AMD EPYC).", "starts for a second search with the learned potential PET-MAD and D3(BJ) (85 atoms): 94 s on 8 vCPUs (AMD EPYC).", "searches for saddles and their ends with a learned potential, and not DFT (85 atoms): 12 s on one shared H100.", "single points on a second search's paths with the learned potential PET-MAD and D3(BJ) (85 atoms): 30 s on 4 vCPUs (AMD EPYC).", "search for the lowest product with the learned potential PET-MAD and D3(BJ) (85 atoms): 147 s on 16 vCPUs (AMD EPYC).", "first guesses at the step's saddles with the learned potential PET-MAD and D3(BJ) (85 atoms): 137 s on 16 vCPUs (AMD EPYC).", "relaxations with a learned potential, and not DFT (85 atoms): 21 s on one shared H100.", "checks of the proposed structures with the learned potential PET-MAD and D3(BJ) (85 atoms): 17 s on 8 vCPUs (AMD EPYC).", "single points of a molecule or a capped cluster in HSE06-D3(BJ), ωB97M-V, r²SCAN+rVV10, in a triple-zeta basis, in PySCF, 2 runs (23 to 24 atoms): 214 to 599 s each on 16 vCPUs (AMD EPYC, Intel Xeon).", "single points of a molecule or a capped cluster in HSE06-D3(BJ), ωB97M-V, r²SCAN+rVV10, in a triple-zeta basis, in PySCF (1 atoms): 7 s on 8 vCPUs (Intel Xeon)."]}